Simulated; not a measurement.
{"formula": "LiCaBrCl2", "space_group": "P2_1/m", "property": "effective masses", "method": {"name": "r²SCAN+rVV10 without spin–orbit coupling or phonons, as the bare bands' conductivity masses, averaged over each edge's carriers at 300 K", "program": "The DFT code and BoltzTraP2 26.3.1", "known_error": "We have no test on bands as narrow as its holes', whose masses depend strongly on the functional, and whose real carriers often hop as small polarons, while in our tests the electrons' masses of 12 semiconductors were 8% off HSE06's."}, "notes": ["A carrier's mass is the harmonic mean over directions.", "The distance to the next band is the least at one k-point, among the states within 0.1 eV of the edge.", "Coordinates of k are in the reciprocal axes of the conventional cell.", "The remaining notes are on the crystal's structure and ground state.", "The gap of a halide in r²SCAN+rVV10 is typically 25 to 35% too narrow, by our tests."], "caution": "Some of these results are doubtful; see the notes after them.", "structure": {"cell": {"a": 7.512, "b": 4.319, "c": 8.057, "beta": 95.41}, "sites": [["Li", "2e", 0.1433, 0.25, 0.4518], ["Ca", "2e", 0.7349, 0.25, 0.08], ["Br", "2e", 0.1402, 0.25, 0.1396], ["Cl", "2e", 0.4562, 0.25, 0.8248], ["Cl", "2e", 0.8154, 0.25, 0.4334]], "relaxed_in": "r²SCAN+rVV10", "starting_structure": "a calculated one from the Alexandria database"}, "values": {"electron_mass_mₑ": 1.6, "electron_masses_by_direction_mₑ": {"at 2° from [101]": 1.4, "along b": 1.5, "at 2° from [10−1]": 2.2}, "electron_density_of_states_mass_mₑ": 3.1, "effective_density_of_conduction_states_at_300_K_per_cm3": 1.4e+20, "conduction_bottom_at": "near k = (0.5, 0.45, −0.5)", "distance_to_the_next_conduction_band_eV": 0.0, "hole_mass_mₑ": 3.8, "hole_masses_by_direction_mₑ": {"at 8° from c": 3.3, "along b": 3.7, "at 8° from the normal to the bc plane": 4.5}, "hole_density_of_states_mass_mₑ": 4.7, "effective_density_of_valence_states_at_300_K_per_cm3": 2.6e+20, "valence_top_at": "near k = (0.38, 0, −0.44)", "distance_to_the_next_valence_band_eV": 0.02}, "ground_state": {"method": "r²SCAN+rVV10", "program": "dft", "energy_above_hull_meV_per_atom": 47, "magnetic_order": "none"}, "notes_on_the_results": {"notes": ["HSE06 puts the conduction bottom at Γ, so the electrons' masses may differ from these.", "HSE06 puts the valence top near k = (0.31, 0, −0.38), so the holes' masses may differ from these."]}, "run_times": {"this_property": ["r²SCAN+rVV10 single point with band energies, 6 runs (10 atoms, 36 k-points): from 4 s (bands at 64 k-points) to 16 s (bands at 320 k-points) on 16 vCPUs (Intel Xeon), summing to 68 s.", "r²SCAN+rVV10 single point with band energies (10 atoms, 36 k-points, bands at 2 k-points): 7 s on 4 vCPUs (Intel Xeon).", "BoltzTraP2, band interpolation and Boltzmann transport (10 atoms, 6 bands, 641 irreducible k-points): 28 s on 4 vCPUs (Intel Xeon).", "Together these used 20 vCPU-minutes."]}}